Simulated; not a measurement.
{"formula": "LaCuOSe", "space_group": "P4/nmm", "property": "relaxed structure and ground state", "method": {"name": "r²SCAN+D4", "program": "dft", "in_general": "The crystal is relaxed with density functional theory in a plane-wave PAW code, using r²SCAN+D4, with spin. That is r²SCAN, a meta-GGA functional, with the D4 correction for dispersion forces. DFT starts from a learned potential's guess (PET-MAD or PET-OMat) where that lies near the starting structure, and from the starting structure too where the guess goes far. A few collinear magnetic orders are tried wherever a moment survives, and the relaxation keeps the starting symmetry unless such an order lowers it. All this is at 0 K, for perfectly ordered crystals, without zero-point energy, spin–orbit coupling or a Hubbard U. D4 adds an attraction between pairs of atoms, whose strength goes by their elements, their numbers of neighbours and their estimated charges, and a term for triples. For many elements the pairs' strength can change abruptly with the number of neighbours, which put steps of up to 40 meV per atom in the energies of their measured crystals as we scaled the cells. Such steps turned up with Be, Na, Mg, K, Ca, Cr, Mn, Fe, Co, Ni, Rb, Sr, Tc, Ru, Pd, In, Sn, Cs, Ba, Eu, Re, Os, Tl and Pb, though seldom with some of them. Smaller ones, of up to about 7 meV per atom, also turned up with some of the other elements, most often Mo and W."}, "structure": {"origin_choice": 2, "cell": {"a": 4.044, "c": 8.76}, "sites": [["La", "2c", 0.25, 0.25, 0.3589], ["Cu", "2a", 0.75, 0.25, 0], ["O", "2b", 0.75, 0.25, 0.5], ["Se", "2c", 0.25, 0.25, 0.8326]], "relaxed_in": "r²SCAN+D4", "starting_structure": "a measured one from the Crystallography Open Database", "before_relaxation": {"space_group": "P4/nmm", "origin_choice": 2, "cell": {"a": 4.067, "c": 8.798}, "sites": [["La", "2c", 0.25, 0.25, 0.3602], ["Cu", "2a", 0.75, 0.25, 0], ["O", "2b", 0.75, 0.25, 0.5], ["Se", "2c", 0.25, 0.25, 0.8302]]}}, "values": {"volume_Å3_per_atom": 17.91, "density_g_per_cm3": 6.89, "formation_energy_eV_per_atom": -2.247, "band_gap_eV": 1.83, "least_direct_gap_eV": 1.83, "magnetic_order": "none"}, "measured": ["Measured at an unlisted temperature: a = 4.067 Å and c = 8.798 Å (Ueda and Hosono, Thin Solid Films 411, 115, 2002; COD 1532344). The relaxed volume is 1.6% smaller. In the measured cell, the relaxed fractional coordinates put every atom within 0.03 Å of its measured place."], "notes_on_the_results": {"notes": ["Relaxed LaCuOSe: space group P4/nmm, 8 atoms in the primitive cell, 17.91 Å³ per atom, 6.89 g/cm³", "Neighbours: La has 4 O at 2.37 Å and 4 Se at 3.32 Å [1 more Se at 4.15 Å]. Cu has 4 Se at 2.50 Å and 4 Cu at 2.86 Å [CuSe₄ tetrahedron]. O has 4 La at 2.37 Å. Se has 4 Cu at 2.50 Å and 4 La at 3.32 Å. The shortest La–Cu distance is 3.74 Å and La–La 3.78 Å.", "Formation energy: −2.247 eV per atom, from double hcp La (space group P6_3/mmc), fcc Cu (space group Fm-3m), O₂ molecules and trigonal Se (space group P3_121).", "Magnetism: no moments survive from a start with parallel spins.", "Band gap (r²SCAN+D4): 1.83 eV, direct, at Γ."]}, "run_times": {"this_calculation": ["r²SCAN+D4 single point, 2 runs (8 atoms): 8 s (64 k-points, spin-polarised) and 9 s (294 k-points) on 4 vCPUs (AMD EPYC).", "r²SCAN+D4 relaxation (8 atoms, 64 k-points, 6 steps): 9 s on 4 vCPUs (AMD EPYC).", "r²SCAN+D4 single point with band energies, 2 runs (8 atoms, 64 k-points): 5 s (bands at 3 k-points) and 9 s (bands at 63 k-points) on 4 vCPUs (AMD EPYC).", "Together these used 2.7 vCPU-minutes."]}}